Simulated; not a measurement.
{"formula": "NbPdPt6", "space_group": "Fmmm", "property": "orbital make-up of the electronic states", "method": {"name": "r²SCAN, with Löwdin's projections of the states", "program": "our DFT code", "known_error": "In our tests on 61 crystals, our DFT code and VASP agreed within 0.05 eV on a centre and 1 point on a share nine times in ten, but another choice of orbitals often changes a share by 10 to 60% of itself, and typically moves a centre by 0.1 eV, or by 0.3 for an early metal's d and 0.7 for a metal's p."}, "notes": ["Our DFT code projects the states on free atoms' orbitals, made orthogonal by Löwdin's method, and our own script averages over energy, so counts and shares are approximate.", "A shell's centre is the mean energy of the middle 80% of its filled states, over all its element's atoms, and its marks are the means around their 10% and 90% points. Its count includes its share of the bonds, so a formally empty shell has one too.", "Energies are from the Fermi level, and states are counted down to −12 eV, or −17 for Nb 4d. A shell may have gaps between its marks, so its centre is a mean and needn't be a level. Weight in a distant band can pull a mark far out, and the centre too.", "Densities of states are of both spins, and are converged to about 5%, except beside narrow peaks and in dips. Those at the Fermi level are averaged over about 0.1 eV, so beside a steep edge they take in its tail.", "The rest of the states lies in shells that aren't named, such as most elements' outer s, or in no orbital, as between the atoms. Most metals' empty p shells aren't projected on, so their neighbours' counts and shares take in part of that weight.", "These states are calculated without spin–orbit coupling, which would split Pt 5d."], "values": {"filled_shells": {"Nb 4d": {"electrons_per_atom": 4.0, "centre_eV": -3.55, "lower_mark_eV": -6.3, "upper_mark_eV": -0.8}, "Pd 4d": {"electrons_per_atom": 9.2, "centre_eV": -3.22, "lower_mark_eV": -5.7, "upper_mark_eV": -0.9}, "Pt 5d": {"electrons_per_atom": 8.9, "centre_eV": -3.45, "lower_mark_eV": -6.0, "upper_mark_eV": -0.8}}, "states_at_the_fermi_level_per_eV_per_atom": 0.64, "mean_states_per_eV_per_atom_in_ranges_from_the_fermi_level": {"−1.5 to 0 eV": 1.11, "−0.3 to 0 eV": 0.96, "0 to 0.3 eV": 0.62, "0 to 1.5 eV": 0.61}, "shares_at_the_fermi_level_percent": {"Pt 5d": 70, "Pd 4d": 11, "Nb 4d": 8, "the rest": 11}, "states_at_the_fermi_level_per_eV_per_atom_of_its_element": {"Nb 4d": 0.43, "Pd 4d": 0.56, "Pt 5d": 0.6}}, "structure": {"cell": {"a": 5.57, "b": 7.92, "c": 11.176}, "sites": [["Nb", "4a", 0, 0, 0], ["Pd", "4b", 0, 0, 0.5], ["Pt", "8i", 0, 0, 0.2472], ["Pt", "16j", 0.25, 0.25, 0.1237]], "relaxed_in": "r²SCAN", "starting_structure": "a calculated one from the Alexandria database"}, "ground_state": {"method": "r²SCAN", "program": "our DFT code", "energy_above_hull_meV_per_atom": 47, "magnetic_order": "none"}, "notes_on_the_results": {"notes": ["Within 1.5 eV of the Fermi level the density of states, per eV and atom and averaged over about 0.1 eV, is highest (1.23) at −0.35 eV. Within 1.5 eV of the Fermi level it is lowest (0.49) at +0.90 eV."]}, "run_times": {"this_property": ["Our DFT code, r²SCAN single point with density of states (8 atoms, 9×9×9 k-mesh, 16×16×16 k-mesh for the density of states): 32 s on 16 vCPUs (AMD EPYC)."]}}